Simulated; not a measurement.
{"formula": "LaIn2", "space_group": "P6/mmm", "property": "orbital make-up of the electronic states", "method": {"name": "r²SCAN, with Löwdin's projections of the states", "program": "our DFT code", "known_error": "In our tests on 61 crystals, our DFT code and VASP agreed within 0.05 eV on a centre and 1 point on a share nine times in ten, but another choice of orbitals often changes a share by 10 to 60% of itself, and typically moves a centre by 0.1 eV, or by 0.3 for an early metal's d and 0.7 for a metal's p."}, "notes": ["Our DFT code projects the states on free atoms' orbitals, made orthogonal by Löwdin's method, and our own script averages over energy, so counts and shares are approximate.", "A shell's centre is the mean energy of the middle 80% of its filled states, over all its element's atoms, and its marks are the means around their 10% and 90% points. Its count includes its share of the bonds, so a formally empty shell has one too.", "Energies are from the Fermi level, and states are counted down to −12 eV, or −17 for La 5d, In 5s and In 5p. A shell may have gaps between its marks, so its centre is a mean and needn't be a level. Weight in a distant band can pull a mark far out, and the centre too.", "Densities of states are of both spins, and are converged to about 5%, except beside narrow peaks and in dips. Those at the Fermi level are averaged over about 0.1 eV, so beside a steep edge they take in its tail.", "The rest of the states lies in shells that aren't named, such as most elements' outer s, or in no orbital, as between the atoms. Most metals' empty p shells aren't projected on, so their neighbours' counts and shares take in part of that weight.", "The d shell of La is wide enough to take in part of the neighbours' states, so its weight in the filled states and at the Fermi level can be too high.", "The f shell of La is empty in the free atom, so its count is mixed in from other states, and its weight in the filled states and at the Fermi level depends much on the projection.", "These states are calculated without spin–orbit coupling, which would split In 5p."], "caution": "The crystal's structure or ground state is in some doubt; see the notes after the results.", "structure": {"cell": {"a": 4.985, "c": 3.945}, "sites": [["La", "1a", 0, 0, 0], ["In", "2d", "1/3", "2/3", 0.5]], "relaxed_in": "r²SCAN", "starting_structure": "a calculated one from the Alexandria database"}, "values": {"filled_shells": {"La 5d": {"electrons_per_atom": 2.2, "centre_eV": -1.8, "lower_mark_eV": -6.0, "upper_mark_eV": -0.2}, "La 4f": {"electrons_per_atom": 0.1, "centre_eV": -1.32, "lower_mark_eV": -4.0, "upper_mark_eV": -0.1}, "In 5s": {"electrons_per_atom": 1.0, "centre_eV": -6.03, "lower_mark_eV": -7.8, "upper_mark_eV": -3.1}, "In 5p": {"electrons_per_atom": 2.0, "centre_eV": -2.44, "lower_mark_eV": -6.2, "upper_mark_eV": -0.6}}, "states_at_the_fermi_level_per_eV_per_atom": 0.54, "mean_states_per_eV_per_atom_in_ranges_from_the_fermi_level": {"−1.5 to 0 eV": 0.59, "−0.3 to 0 eV": 0.55, "0 to 0.3 eV": 0.51, "0 to 1.5 eV": 0.71}, "shares_at_the_fermi_level_percent": {"La 5d": 52, "In 5p": 32, "In 5s": 7, "La 4f": 7, "the rest": 3}, "states_at_the_fermi_level_per_eV_per_atom_of_its_element": {"La 5d": 0.83, "La 4f": 0.11, "In 5s": 0.054, "In 5p": 0.26}}, "ground_state": {"method": "r²SCAN", "program": "our DFT code", "energy_above_hull_meV_per_atom": 16, "magnetic_order": "none"}, "notes_on_the_results": {"notes": ["Within 1.5 eV of the Fermi level the density of states, per eV and atom and averaged over about 0.1 eV, is highest (1.39) at the upper end of that range. Within 1.5 eV of the Fermi level it is lowest (0.31) at +0.40 eV.", "The remaining notes are on the crystal's structure and ground state.", "The crystal lies 16 meV per atom above another structure of this formula, one from the Materials Project in space group Imma."]}, "run_times": {"this_property": ["Our DFT code, r²SCAN single point with density of states (3 atoms, 576 k-points, 3,825-point k-mesh for the density of states): 14 s on 4 vCPUs (AMD EPYC)."]}}